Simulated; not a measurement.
{"formula": "Sr6YAl(BO3)6", "space_group": "R-3", "property": "vacancy", "of": {"defect": "Sr vacancy", "charge": 0}, "method": {"name": "r²SCAN supercell, relaxed in a fixed cell", "program": "dft", "known_error": "In 25 pure metals the vacancy's energy was 0.3 eV from the measured one on average and up to 1.1 eV off, and five vacancies other than O's in compounds with a gap were 0.2 to 1.1 eV too low; no alloy or metallic compound was checked, and of magnetic compounds only two oxides, whose O vacancies were 0.3 and 0.9 eV too high."}, "notes": ["It is in a supercell of 128 atoms that repeats every 12.2 Å.", "In the compound the chemical potential of Sr is at most its element's, and wherever it is lower, the vacancy costs less by as much.", "Only the neutral defect was calculated, though in a crystal with a gap a charged one may cost less.", "The remaining notes are on the crystal's structure and ground state.", "The gap in r²SCAN is typically 20 to 30% too narrow, by our tests."], "caution": "Some of these results are doubtful; see the notes after them.", "values": {"formation_energy_with_its_atom_put_in_its_element_eV": 10.37, "the_same_with_no_atom_moved_eV": 11.04, "element_as": "fcc Sr (space group Fm-3m, ferromagnetic in r²SCAN, unlike the real metal; the moments lower that metal by about 8 meV per Sr atom)", "change_of_net_moment_muB": 2.0}, "structure": {"cell": {"a": 12.164, "c": 9.089}, "sites": [["Sr", "18f", 0.042, 0.4725, 0.3045], ["Y", "3a", 0, 0, 0], ["Al", "3b", 0, 0, 0.5], ["B", "18f", 0.0573, 0.1901, 0.244], ["O", "18f", 0.0088, 0.2633, 0.195], ["O", "18f", 0.0312, 0.8701, 0.151], ["O", "18f", 0.0413, 0.1494, 0.3884]], "relaxed_in": "r²SCAN", "starting_structure": "a calculated one from the Materials Cloud three-dimensional crystals database, as copied in the data set Massive Atomic Diversity"}, "ground_state": {"method": "r²SCAN", "program": "dft", "energy_above_hull_meV_per_atom": 0, "magnetic_order": "none"}, "notes_on_the_results": {"notes": ["Relaxing moves the nearest atoms: 9 O by between 0.02 Å inwards and 0.24 Å outwards; 2 B by under 0.01 Å.", "The crystal's gap in r²SCAN is 5.74 eV, and the vacancy leaves 2.0 empty states about 0.1 eV above the valence band. Its filled levels lie up to about 0.1 eV above the valence band.", "Many real oxides, nitrides and halides trap a hole on one or two anions beside a cation's vacancy, and a functional without exact exchange tends to spread it. So such a vacancy's empty levels may lie much deeper in the gap, and nothing here shows that it is a shallow acceptor.", "A learned potential (PET-OMat) gave DFT its first guess, and found no other low minimum by pushing the atoms around this vacancy. Four further starting structures for DFT had a new bond between two of the vacancy's anions. Those gave no clearly lower form. Also relaxed: the same site from a starting structure with bonded anions, 0.63 eV higher (its largest move is O's 0.81 Å, its shortest new contact is B–O at 1.46 Å and its highest filled level lies about 0.3 eV above the valence band)."]}, "run_times": {"this_property": ["The learned potential PET-OMat, relaxations of a supercell with a vacancy (127 atoms, 1 defect position): 3.0 min on 16 vCPUs (AMD EPYC).", "r²SCAN relaxation in a fixed cell, 10 runs (4 k-points): from 44 s (128 atoms, 6 steps) to 3.4 min (127 atoms, 14 steps) on 16 vCPUs (Intel Xeon), summing to 19 min.", "r²SCAN single point, 21 runs: from 9 s (32 atoms, 4×4×4 k-mesh) to 5.5 min (127 atoms, 16 k-points, spin-polarised) on 16 vCPUs (Intel Xeon), summing to 34 min.", "r²SCAN single point (32 atoms, 16 k-points): 12 s on 4 vCPUs (Intel Xeon).", "Together these used 15 vCPU-hours.", "Its runs, timed or not, include those on the perfect crystal, but not any shared ones behind its element's energy."]}}